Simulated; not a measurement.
{"formula": "CsYHgSe3", "space_group": "Cmcm", "property": "relaxed structure and ground state", "method": {"name": "vdW-DF3-opt2", "program": "VASP 6.6.1", "in_general": "The crystal is relaxed with density functional theory in VASP, a plane-wave PAW code, using vdW-DF3-opt2, a nonlocal van der Waals functional, with spin. DFT starts from a learned potential's guess (PET-MAD or PET-OMat) where that lies near the starting structure, and from the starting structure too where the guess goes far. A few collinear magnetic orders are tried wherever a moment survives, and the relaxation keeps the starting symmetry unless such an order lowers it. All this is at 0 K, for perfectly ordered crystals, without zero-point energy, spin–orbit coupling or a Hubbard U. VASP gives the energies, forces and stresses, and our own optimiser moves the atoms and the cell, with the stress corrected for the finite cutoff."}, "values": {"volume_Å3_per_atom": 30.63, "density_g_per_cm3": 5.96, "formation_energy_eV_per_atom": -1.274, "band_gap_eV": 1.31, "least_direct_gap_eV": 1.31, "magnetic_order": "none"}, "structure": {"cell": {"a": 4.238, "b": 15.749, "c": 11.012}, "sites": [["Cs", "4c", 0, 0.2548, 0.25], ["Y", "4a", 0, 0, 0], ["Hg", "4c", 0, 0.548, 0.25], ["Se", "4c", 0, 0.9375, 0.25], ["Se", "8f", 0, 0.3766, 0.5386]], "relaxed_in": "vdW-DF3-opt2", "starting_structure": "a measured one from the Crystallography Open Database", "before_relaxation": {"space_group": "Cmcm", "cell": {"a": 4.223, "b": 15.839, "c": 10.997}, "sites": [["Cs", "4c", 0, 0.2563, 0.25], ["Y", "4a", 0, 0, 0], ["Hg", "4c", 0, 0.5472, 0.25], ["Se", "4c", 0, 0.9399, 0.25], ["Se", "8f", 0, 0.3784, 0.5416]]}}, "measured": ["Measured at 153 K: a = 4.223 Å, b = 15.839 Å and c = 10.997 Å (Mitchell et al., Inorganic Chemistry, 2003; COD 4313795). The relaxed volume is 0.1% smaller. In the measured cell, the relaxed fractional coordinates put every atom within 0.05 Å of its measured place."], "notes_on_the_results": {"notes": ["Relaxed CsYHgSe₃: space group Cmcm, 12 atoms in the primitive cell, 30.63 Å³ per atom, 5.96 g/cm³", "Neighbours: Cs has 8 Se (2 at 3.57, 2 at 3.71 and 4 at 3.77 Å). Y has 6 Se (4 at 2.91 and 2 at 2.92 Å) [YSe₆ octahedron, angles 85 to 95°]. Hg has 4 Se (2 at 2.61 and 2 at 2.74 Å) [HgSe₄ tetrahedron, angles 101 to 126°]. Se1 has 2 Hg at 2.74 Å, 2 Y at 2.92 Å and 2 Cs at 3.57 Å. Se2 has 1 Hg at 2.61 Å, 2 Y at 2.91 Å and 3 Cs (1 at 3.71 and 2 at 3.77 Å). The shortest Y–Hg distance is 3.56 Å and Cs–Hg 3.89 Å.", "Formation energy: −1.274 eV per atom, from bcc Cs (space group Im-3m), hcp Y (space group P6_3/mmc), bcc Hg (space group Im-3m; vdW-DF3-opt2 puts this form 17 meV per atom lower than α-Hg) and trigonal Se (space group P3_121).", "Magnetism: no moments survive from a start with parallel spins.", "Band gap (vdW-DF3-opt2): 1.31 eV, direct, at Γ."]}, "run_times": {"this_calculation": ["VASP, vdW-DF3-opt2 single point, 2 runs (12 atoms): 65 s (20 k-points, spin-polarised, light settings) and 1.9 min (81 k-points) on 16 vCPUs (AMD EPYC).", "The learned potential PET-OMat, finite-difference Hessian to precondition DFT's relaxation (12 atoms): 9 s on 4 vCPUs (Intel Xeon).", "VASP, vdW-DF3-opt2 relaxation (12 atoms, 20 k-points, 3 steps): 4.4 min on 16 vCPUs (Intel Xeon).", "VASP, vdW-DF3-opt2 single point with band energies (12 atoms, 24 k-points, bands at 53 k-points): 3.9 min on 16 vCPUs (Intel Xeon).", "Together these used 3.0 vCPU-hours."]}}